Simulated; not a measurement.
{"formula": "LiGeBO4", "space_group": "I-4", "property": "relaxed structure and formation energy", "method": {"name": "r²SCAN", "program": "dft", "known_error": "On oxides and halides in our tests, it missed measured formation enthalpies by 0.07 eV per atom and volumes by 1% on average. Its competing phases and elements may have used one too. Put on one zero, their energies agreed within 0.13 meV per atom in nine of ten, but about one magnetic run in fifty ended in another state."}, "notes": ["A learned potential took the relaxation's first steps, and DFT finished it. No distortion of lower symmetry was looked for, except any that an order of spins or orbitals brings, so the crystal may be unstable against one.", "The hull is built from a list of measured and predicted phases of these elements, in the same method. Most of those were relaxed by a learned potential and then loosely by DFT, which in a few left the potential's cell as it was.", "The formation energy is relative to bcc Li, diamond Ge, α-rhombohedral B and O₂ molecules.", "The gap in r²SCAN is typically 20 to 30% too narrow, by our tests."], "structure": {"cell": {"a": 4.496, "c": 6.909}, "sites": [["Li", "2a", 0, 0, 0], ["Ge", "2b", 0, 0, 0.5], ["B", "2c", 0, 0.5, 0.25], ["O", "8g", 0.1706, 0.287, 0.3679]], "relaxed_in": "r²SCAN", "before_relaxation": {"source": "a measured one from the Crystallography Open Database", "space_group": "I-4", "cell": {"a": 4.502, "c": 6.901}, "sites": [["Li", "2a", 0, 0, 0], ["Ge", "2b", 0, 0, 0.5], ["B", "2c", 0, 0.5, 0.25], ["O", "8g", 0.1691, 0.2856, 0.3679]]}}, "values": {"formation_energy_eV_per_atom": -2.259, "energy_above_hull_meV_per_atom": 0, "cohesive_energy_eV_per_atom": 5.55, "band_gap_eV": 5.51, "gap_is_direct": false, "least_direct_gap_eV": 5.85, "density_g_per_cm3": 3.67, "volume_Å3_per_atom": 9.98, "magnetic_order": "none", "dimensions_of_bonding": 3, "is_polar": false, "nearest_neighbours_Å": {"B–O": 1.47, "Ge–O": 1.76, "Li–O": 1.99}, "neighbours": {"Li": "4 O at 1.99 Å [LiO₄ tetrahedron, angles 102 to 125°]", "Ge": "4 O at 1.76 Å [GeO₄ tetrahedron, angles 106 to 117°]", "B": "4 O at 1.47 Å", "O": "1 B at 1.47 Å, 1 Ge at 1.76 Å (B–O–Ge 123°) and 1 Li at 1.99 Å"}, "shortest_distances_of_other_pairs_Å": {"Li–Ge": 3.18}, "lowest_mixture_of_other_formulas": [{"formula": "LiBO2", "space_group": "I-42d", "share_of_atoms": 0.571, "formation_energy_eV_per_atom": -2.562, "structure_is_from": "the Materials Project"}, {"formula": "GeO2", "space_group": "P4_2/mnm", "share_of_atoms": 0.429, "formation_energy_eV_per_atom": -1.818, "structure_is_from": "the Materials Project"}], "energy_above_that_mixture_meV_per_atom": -16}, "measured": ["Measured at an unlisted temperature: a = 4.502 Å and c = 6.901 Å (Parise and Gier, Chemistry of Materials 4, 1065, 1992; COD 4001743). The relaxed volume is 0.1% smaller. In the measured cell, the relaxed fractional coordinates put every atom within 0.01 Å of its measured place.", "The measured static permittivity is 6.28, by microwave resonance, on a polycrystal (Xing et al., Ceramics International, 2020).", "Measured: volume 9.99 Å³/atom (diffraction)."], "notes_on_the_results": {"notes": ["Through its 4 O, Li shares corners with 4 Ge and 4 B. Through its 4 O, Ge shares corners with 4 Li and 4 B. Through its 4 O, B shares corners with 4 Li and 4 Ge.", "Learned potentials relaxed some other structures of this formula and put them higher, and DFT didn't calculate them. The nearest is in space group Fmm2, and is estimated to lie about 210 meV per atom higher.", "The relaxed crystal is itself among the listed phases, one from the Materials Project, and the Materials Project or the COD lists a sample in its space group.", "No moments survive from a start with parallel spins.", "The band gap is indirect, from a point near k = (0.63, 0.07, 0) to Γ. The least direct gap lies at Γ. Here k is in the reciprocal axes of the conventional cell."]}, "run_times": {"relaxation_and_ground_state": ["r²SCAN single point, 2 runs (7 atoms): 6 s (576 k-points) and 7 s (5×5×5 k-mesh, spin-polarised) on 4 vCPUs (AMD EPYC).", "r²SCAN relaxation (7 atoms, 5×5×5 k-mesh, 5 steps): 6 s on 4 vCPUs (AMD EPYC).", "r²SCAN single point with band energies, 3 runs (7 atoms, 5×5×5 k-mesh): from 4 s (bands at 20 k-points) to 8 s (bands at 129 k-points) on 4 vCPUs (AMD EPYC), summing to 16 s.", "Together these used 2.3 vCPU-minutes."]}}